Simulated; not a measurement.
{"formula": "SnSbSe2Br", "space_group": "P2_1/m", "property": "orbital make-up of the electronic states", "method": {"name": "r²SCAN+rVV10, with Löwdin's projections of the states", "program": "our DFT code", "known_error": "In our tests on 61 crystals, our DFT code and VASP agreed within 0.05 eV on a centre and 1 point on a share nine times in ten, but another choice of orbitals often changes a share by 10 to 60% of itself, and typically moves a centre by 0.1 eV, or by 0.3 for an early metal's d and 0.7 for a metal's p."}, "notes": ["Our DFT code projects the states on free atoms' orbitals, made orthogonal by Löwdin's method, and our own script averages over energy, so counts and shares are approximate.", "A shell's centre is the mean energy of the middle 80% of its filled states, over all its element's atoms, and its marks are the means around their 10% and 90% points. Its count includes its share of the bonds, so a formally empty shell has one too.", "Energies are from the valence-band top, and states are counted down to −17 eV. A shell may have gaps between its marks, so its centre is a mean and needn't be a level. Weight in a distant band can pull a mark far out, and the centre too.", "The shares of the highest filled and the lowest empty state are means over any states that are degenerate with them. Those within 0.3 eV can differ, since a flatter band nearby can outweigh that state.", "The rest of the states lies in shells that aren't named, such as most elements' outer s, or in no orbital, as between the atoms.", "These states are calculated without spin–orbit coupling, which would split Br 4p, Sb 5p, Se 4p and Sn 5p.", "The remaining notes are on the crystal's structure and ground state.", "Without spin–orbit coupling, a narrow gap in r²SCAN+rVV10 of a compound of Sb, Te, Hg or Tl can be too wide as well as too narrow."], "caution": "The crystal's structure or ground state is in some doubt; see the notes after the results.", "structure": {"cell": {"a": 8.462, "b": 4.105, "c": 8.693, "beta": 96.31}, "sites": [["Sn", "2e", -0.0518, 0.25, 0.2548], ["Sb", "2e", 0.6482, 0.25, 0.6364], ["Se", "2e", 0.1891, 0.25, 0.5012], ["Se", "2e", 0.8692, 0.25, 0.8665], ["Br", "2e", 0.5051, 0.25, 0.1945]], "relaxed_in": "r²SCAN+rVV10", "starting_structure": "a calculated one from the Alexandria database"}, "values": {"filled_shells": {"Sn 5s": {"electrons_per_atom": 1.9, "centre_eV": -5.49, "lower_mark_eV": -8.5, "upper_mark_eV": -0.7}, "Sn 5p": {"electrons_per_atom": 1.7, "centre_eV": null, "lower_mark_eV": null, "upper_mark_eV": -1.1}, "Sb 5s": {"electrons_per_atom": 1.9, "centre_eV": -8.66, "lower_mark_eV": -12.8, "upper_mark_eV": -1.8}, "Sb 5p": {"electrons_per_atom": 2.4, "centre_eV": null, "lower_mark_eV": null, "upper_mark_eV": -1.7}, "Se 4p": {"electrons_per_atom": 4.5, "centre_eV": -2.74, "lower_mark_eV": null, "upper_mark_eV": -0.9}, "Br 4p": {"electrons_per_atom": 5.4, "centre_eV": -2.72, "lower_mark_eV": -4.6, "upper_mark_eV": -1.3}}, "shares_within_0.3_eV_of_the_valence_band_top_percent": {"Se 4p": 63, "Sn 5s": 19, "Sn 5p": 6, "Br 4p": 5, "Sb 5p": 2, "Sb 5s": 2, "the rest": 2}, "shares_within_0.3_eV_of_the_conduction_band_bottom_percent": {"Sb 5p": 42, "Sn 5p": 20, "Se 4p": 16, "Br 4p": 7, "Sb 5s": 4, "Sn 5s": 1, "the rest": 10}, "shares_of_the_highest_filled_state_percent": {"Se 4p": 62, "Sn 5s": 25, "Br 4p": 9, "Sn 5p": 1, "Sb 5s": 1, "the rest": 2}, "shares_of_the_lowest_empty_state_percent": {"Sb 5p": 43, "Sn 5p": 24, "Br 4p": 10, "Se 4p": 8, "Sb 5s": 3, "the rest": 12}}, "ground_state": {"method": "r²SCAN+rVV10", "program": "our DFT code", "energy_above_hull_meV_per_atom": 52, "magnetic_order": "none"}, "notes_on_the_results": {"notes": ["Part of Sn 5p lies far down, among the s bands, which pull its lower mark down to −12.3 eV, and can pull its centre too, which comes out at −3.74 eV, so neither is given as a value.", "Part of Sb 5p lies far down, among the s bands, which pull its lower mark down to −11.4 eV, and can pull its centre too, which comes out at −4.42 eV, so neither is given as a value.", "Part of Se 4p lies far down, among the s bands, which pull its lower mark down to −6.2 eV, so that isn't given as a value.", "The remaining notes are on the crystal's structure and ground state.", "The crystal's relaxation moved far from the starting structure."]}, "run_times": {"this_property": ["Our DFT code, r²SCAN+rVV10 single point with density of states (10 atoms, 112 k-points, 686-point k-mesh for the density of states): 26 s on 16 vCPUs (Intel Xeon)."]}}